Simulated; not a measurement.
{"formula": "NiCu2Au", "space_group": "P4/mmm", "property": "plasma frequency and Fermi velocity", "method": {"name": "r²SCAN", "program": "The DFT code and BoltzTraP2 26.3.1", "known_error": "In our tests on 28 metals, its plasma frequencies missed the measured ones by 13% in the median and were mostly too high, most of all in the magnets Fe and FeSn, at 1.7 and 2.6 times the measured."}, "notes": ["BoltzTraP2 interpolated the bands from 360 irreducible k-points. The sums over the Fermi surface are at 300 K, without spin–orbit coupling. The plasma frequency is Drude's, unscreened. All electrons are taken to have one mean free path λ, which isn't calculated. Correlations that make electrons heavier are left out."], "structure": {"cell": {"a": 2.827, "c": 6.35}, "sites": [["Ni", "1a", 0, 0, 0], ["Cu", "2h", 0.5, 0.5, 0.2186], ["Au", "1b", 0, 0, 0.5]], "relaxed_in": "r²SCAN", "starting_structure": "a calculated one from the Alexandria database"}, "values": {"plasma_frequency_eV": 5.94, "rms_fermi_velocity_1e5_m_per_s": 6.96, "resistivity_times_mean_free_path_1e-16_ohm_m2": 9.85, "lowest_plasma_frequency_eV": 5.59, "highest_plasma_frequency_eV": 6.58, "resistivity_times_mean_free_path_along_best_axis_1e-16_ohm_m2": 8.31, "resistivity_times_mean_free_path_along_worst_axis_1e-16_ohm_m2": 10.9}, "ground_state": {"method": "r²SCAN", "program": "dft", "energy_above_hull_meV_per_atom": 78, "magnetic_order": "none"}, "notes_on_the_results": {"notes": ["The plasma frequency is 5.59 eV in the ab plane and 6.58 along c, with a root mean square of 5.94. On their own k-mesh, these sums have 0.35 states per eV and atom at the Fermi level.", "The resistivity times λ is 10.9 × 10⁻¹⁶ Ω m² in the ab plane and 8.31 along c, with a harmonic mean of 9.85."]}, "run_times": {"this_property": ["r²SCAN single point with band energies, 3 runs (4 atoms, 800 k-points): from 5 s (bands at 135 k-points) to 8 s (bands at 320 k-points) on 4 vCPUs (AMD EPYC), summing to 20 s.", "BoltzTraP2, band interpolation and Boltzmann transport, 2 runs (4 atoms, 6 bands): 16 s (135 irreducible k-points) and 16 s (360 irreducible k-points) on 4 vCPUs (Intel Xeon).", "Together these used 3.5 vCPU-minutes."]}}